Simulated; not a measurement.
{"formula": "SrY2TiN4", "space_group": "Cmcm", "property": "orbital make-up of the electronic states", "method": {"name": "r²SCAN, with Löwdin's projections of the states", "program": "our DFT code", "known_error": "In our tests on 61 crystals, our DFT code and VASP agreed within 0.05 eV on a centre and 1 point on a share nine times in ten, but another choice of orbitals often changes a share by 10 to 60% of itself, and typically moves a centre by 0.1 eV, or by 0.3 for an early metal's d and 0.7 for a metal's p."}, "notes": ["Our DFT code projects the states on free atoms' orbitals, made orthogonal by Löwdin's method, and our own script averages over energy, so counts and shares are approximate.", "A shell's centre is the mean energy of the middle 80% of its filled states, over all its element's atoms, and its marks are the means around their 10% and 90% points. Its count includes its share of the bonds, so a formally empty shell has one too.", "What a shell has below the lowest energy that is counted, as in the 2s bands of N, O and F, is left out, so its count can be short.", "Energies are from the valence-band top, and states are counted down to −12 eV. A shell may have gaps between its marks, so its centre is a mean and needn't be a level. Weight in a distant band can pull a mark far out, and the centre too.", "The shares of the highest filled and the lowest empty state are means over any states that are degenerate with them. Those within 0.3 eV can differ, since a flatter band nearby can outweigh that state.", "The rest of the states lies in shells that aren't named, such as most elements' outer s, or in no orbital, as between the atoms. Most metals' empty p shells aren't projected on, so their neighbours' counts and shares take in part of that weight.", "The empty d shell of Sr is projected on for the shares, and not for the counts.", "The d shells of Sr and Y are wide enough to take in part of the neighbours' states, so their weight in the filled states can be too high.", "The remaining notes are on the crystal's structure and ground state.", "The gap in r²SCAN is typically 20 to 30% too narrow, by our tests."], "values": {"filled_shells": {"Y 4d": {"electrons_per_atom": 1.5, "centre_eV": -1.97, "lower_mark_eV": -5.9, "upper_mark_eV": -0.8}, "Ti 3d": {"electrons_per_atom": 2.3, "centre_eV": -2.49, "lower_mark_eV": -3.3, "upper_mark_eV": -1.4}, "N 2p": {"electrons_per_atom": 4.3, "centre_eV": -1.83, "lower_mark_eV": -3.1, "upper_mark_eV": -0.7}}, "shares_within_0.3_eV_of_the_valence_band_top_percent": {"N 2p": 89, "Y 4d": 4, "Sr 4d": 3, "Ti 3d": 1, "the rest": 3}, "shares_within_0.3_eV_of_the_conduction_band_bottom_percent": {"Y 4d": 55, "Ti 3d": 23, "Sr 4d": 13, "N 2p": 6, "the rest": 3}, "shares_of_the_highest_filled_state_percent": {"N 2p": 94, "Sr 4d": 2, "Y 4d": 1, "the rest": 3}, "shares_of_the_lowest_empty_state_percent": {"Y 4d": 57, "Ti 3d": 25, "Sr 4d": 12, "N 2p": 3, "the rest": 2}}, "structure": {"cell": {"a": 3.462, "b": 11.939, "c": 11.866}, "sites": [["Sr", "4c", 0, 0.1016, 0.25], ["Y", "8f", 0, 0.3708, 0.0381], ["Ti", "4c", 0, 0.8324, 0.25], ["N", "4a", 0, 0, 0], ["N", "4c", 0, 0.4155, 0.25], ["N", "8f", 0, 0.2576, 0.6214]], "relaxed_in": "r²SCAN", "starting_structure": "a calculated one from the Alexandria database"}, "ground_state": {"method": "r²SCAN", "program": "our DFT code", "energy_above_hull_meV_per_atom": 83, "magnetic_order": "none"}, "run_times": {"this_property": ["Our DFT code, r²SCAN single point with density of states, 2 runs (16 atoms, 192 k-points, 1,445-point k-mesh for the density of states): 37 to 42 s each on 16 vCPUs (AMD EPYC).", "Of these, the runs added for the analysis of the shells (methods run: r²SCAN) used 9.9 vCPU-minutes.", "Of these, the runs added for the analysis of the band edges (methods run: r²SCAN) used 11 vCPU-minutes.", "A calculation may also rest on runs that weren't added for it."]}}